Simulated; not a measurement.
{"material": "amorphous Si₆₀Al₂₁Ca₁₉ oxide", "family": "silicate glasses and oxynitrides", "design": {"base": "Si", "second": "Al", "second_percent": 21, "third": "Ca", "third_percent": 19, "fourth": null, "fourth_percent": 0, "nitrogen": 0}, "nominal_atomic_percent": {"Al": 7.76, "Ca": 7.02, "O": 63.03, "Si": 22.18}, "method": "One cell of this glass, which learned potentials quenched from the melt and DFT then relaxed. One cell's values scatter about the glass's. Springs kept the hot anions from pairing. So fast a quench leaves more disorder than a real glass has, and the composition may really crystallise or unmix. VASP then calculated the cells in r²SCAN+rVV10 at one k-point, without spin. A cell counts as relaxed if no force is over 0.15 eV/Å. A learned potential proposes how the ions follow a strain or a field, and directions in which it slides are pinned. That can leave one cell's modulus a fifth too high. The moduli are Voigt's averages, an upper bound. Neighbours are counted within 1.32 times the cation's usual distance to its three nearest anions, and their means are over the cations. The mean bond length averages each kind of bond's median. The formation energy is from the elements' crystals and molecules, whose runs had their own cutoff and k-meshes, with no correction. The electrons' responses are plain r²SCAN's. The spectrum is of independent electrons on a finer mesh, with the empty bands raised by HSE06's shift. Tauc's line is fitted where α is 30,000 to 200,000 per cm, and no gap is given where it ends well below the cells' lowest transitions. The index is at 633 nm, from ε∞ in a finite field, with that spectrum's dispersion.", "check_against_measurements": {"summary": "Against measurements on dense films and bulk glasses of oxides and oxynitrides, this method's mean error, and its root-mean-square error in a change, were: density 1% low and 5% (45 cases); Young's modulus 18% low and 21% (29 cases); index 1% high and 3% (34 cases); dielectric constant κ 3% low and 37% (76 cases); Tauc gap 13% low and 23% (31 cases, and 1 with no value). Over amorphous materials of all sorts, they were 1% high and 2% for 50 bond lengths, and 1% high and 13% for 53 coordination numbers. No formation energy or thermal conductivity was compared.", "properties": {"density": {"bar": "met", "least_change_taken_as_resolved": "12%"}, "Young's modulus": {"bar": "missed, with an error in a change of 21% (23% among films), against a bar of 11% and 64% for predicting no change", "least_change_taken_as_resolved": "26%"}, "refractive index": {"bar": "missed, with an error in a change of 4.1% among films, against a bar of 3.5% and 19% for predicting no change", "least_change_taken_as_resolved": "7%"}, "dielectric constant κ": {"bar": "missed, with an error in a change of 37% (45% among films), against a bar of 15% and 90% for predicting no change", "least_change_taken_as_resolved": "57%"}, "Tauc gap": {"bar": "missed, with an error in a change of 23%, against a bar of 9% and 39% for predicting no change", "least_change_taken_as_resolved": "26%"}, "mean bond length": {"bar": "missed, with an error in a change of 2.7% among films, against a bar of 2% and 22% for predicting no change", "least_change_taken_as_resolved": "4%"}, "mean coordination number": {"bar": "missed, with an error in a change of 13% (15% among films), against a bar of 10% and 69% for predicting no change", "least_change_taken_as_resolved": "17%"}}}, "atoms_in_the_cell": {"Al": 8, "Ca": 7, "O": 63, "Si": 22}, "density_g_per_cm3": 2.641, "youngs_modulus_gpa": 82.908, "mean_coordination": 4.541, "mean_bond_length_angstrom": 1.893, "formation_energy_ev_per_atom": -3.11, "bulk_modulus_gpa": 60.982, "shear_modulus_gpa": 32.554, "failures": [], "structure_from_the_learned_potential": {"cubic_cell_side_angstrom": 11.037, "positions_angstrom": {"Al": [[3.977, 5.024, 4.383], [10.884, 6.315, 2.463], [1.095, 0.567, 4.744], [10.391, 7.763, 6.781], [6.545, 3.305, 9.649], [6.027, 6.139, 5.685], [3.609, 3.85, 1.96], [7.048, 10.903, 6.317]], "Ca": [[3.338, 7.57, 2.883], [4.98, 2.6, 6.796], [6.794, 5.837, 2.52], [0.876, 4.735, 10.984], [4.444, 6.748, 10.268], [2.834, 5.294, 7.428], [9.03, 1.784, 4.754]], "O": [[2.203, 9.788, 8.52], [0.395, 6.779, 0.909], [8.795, 6.841, 10.69], [9.089, 3.577, 7.241], [10.699, 9.026, 7.893], [8.969, 9.377, 2.89], [7.098, 2.261, 10.91], [4.958, 3.719, 9.001], [5.164, 0.872, 3.072], [3.104, 7.216, 8.481], [5.994, 7.278, 6.977], [4.367, 9.659, 4.27], [2.912, 7.486, 0.606], [6.317, 6.971, 0.731], [8.397, 1.031, 6.757], [3.717, 10.02, 1.91], [6.786, 2.768, 2.379], [7.169, 9.628, 7.462], [8.621, 4.648, 0.931], [0.581, 2.296, 10.495], [1.686, 0.38, 3.113], [5.23, 0.155, 6.237], [3.561, 8.959, 6.462], [0.64, 1.654, 7.917], [9.208, 6.427, 3.047], [0.039, 10.888, 9.672], [7.906, 9.114, 0.49], [2.75, 4.817, 9.83], [8.896, 3.974, 3.61], [7.704, 0.372, 1.678], [9.259, 2.313, 1.68], [7.892, 10.563, 4.81], [6.541, 2.262, 4.97], [3.287, 5.35, 2.702], [9.568, 8.428, 5.362], [4.824, 9.09, 8.673], [6.92, 2.405, 8.212], [6.813, 7.822, 9.393], [10.477, 10.874, 4.612], [0.942, 7.14, 6.291], [9.682, 6.252, 7.434], [1.3, 9.149, 1.728], [5.188, 6.418, 4.094], [2.357, 5.306, 5.158], [10.574, 5.358, 4.995], [9.367, 1.824, 9.169], [4.514, 3.354, 3.491], [0.575, 2.171, 5.41], [6.251, 9.479, 2.495], [0.781, 8.485, 10.202], [2.008, 0.34, 0.531], [2.218, 2.97, 1.34], [10.004, 4.749, 9.553], [1.035, 6.932, 3.581], [4.594, 4.0, 0.504], [10.953, 4.524, 2.071], [0.531, 4.222, 7.412], [3.205, 2.154, 10.132], [4.876, 4.791, 5.977], [2.744, 3.004, 6.923], [2.583, 0.193, 5.61], [7.672, 5.732, 5.071], [7.365, 4.821, 9.682]], "Si": [[8.459, 2.179, 7.865], [3.822, 3.664, 10.128], [5.788, 2.284, 3.584], [9.279, 9.742, 4.489], [2.018, 1.881, 0.162], [6.228, 8.484, 8.026], [7.678, 1.916, 1.291], [10.067, 4.768, 7.834], [3.916, 10.345, 5.708], [7.431, 7.72, 10.866], [1.007, 6.183, 5.024], [1.401, 8.003, 0.54], [3.346, 8.725, 8.051], [1.187, 2.738, 6.831], [7.75, 9.825, 1.926], [2.139, 10.53, 1.893], [10.917, 1.385, 9.296], [0.662, 9.543, 9.0], [9.081, 5.477, 4.375], [4.949, 10.332, 2.927], [8.683, 5.266, 10.425], [9.501, 3.861, 2.073]]}}, "structure_relaxed_by_dft": {"cubic_cell_side_angstrom": 11.009, "positions_angstrom": {"Al": [[3.962, 5.02, 4.39], [10.854, 6.311, 2.465], [1.108, 0.567, 4.736], [10.366, 7.74, 6.77], [6.518, 3.284, 9.605], [6.008, 6.149, 5.686], [3.585, 3.845, 1.969], [7.062, 10.852, 6.309]], "Ca": [[3.335, 7.561, 2.896], [4.962, 2.588, 6.764], [6.728, 5.705, 2.529], [0.855, 4.716, 10.954], [4.465, 6.653, 10.301], [2.826, 5.315, 7.421], [9.022, 1.77, 4.723]], "O": [[2.195, 9.776, 8.502], [0.391, 6.753, 0.906], [8.761, 6.85, 10.591], [9.059, 3.574, 7.205], [10.669, 9.018, 7.863], [8.979, 9.347, 2.867], [7.053, 2.242, 10.872], [4.932, 3.713, 8.971], [5.14, 0.877, 3.052], [3.197, 7.222, 8.505], [5.995, 7.319, 6.95], [4.328, 9.623, 4.235], [2.918, 7.447, 0.614], [6.334, 6.911, 0.779], [8.402, 1.022, 6.722], [3.723, 9.998, 1.864], [6.763, 2.786, 2.359], [7.232, 9.616, 7.496], [8.607, 4.665, 0.915], [0.568, 2.3, 10.471], [1.709, 0.364, 3.112], [5.249, 0.103, 6.198], [3.503, 8.912, 6.42], [0.63, 1.653, 7.893], [9.176, 6.414, 3.036], [0.023, 10.864, 9.659], [7.868, 9.104, 0.48], [2.713, 4.795, 9.789], [8.856, 3.971, 3.594], [7.689, 0.38, 1.705], [9.236, 2.322, 1.646], [7.894, 10.507, 4.798], [6.543, 2.246, 4.952], [3.281, 5.348, 2.706], [9.569, 8.371, 5.329], [4.828, 9.223, 8.562], [6.89, 2.387, 8.166], [6.661, 7.805, 9.426], [10.478, 10.829, 4.605], [0.951, 7.1, 6.311], [9.649, 6.246, 7.424], [1.302, 9.105, 1.733], [5.17, 6.408, 4.096], [2.339, 5.264, 5.152], [10.539, 5.337, 4.994], [9.328, 1.836, 9.145], [4.51, 3.358, 3.495], [0.582, 2.171, 5.387], [6.247, 9.455, 2.507], [0.795, 8.452, 10.167], [1.979, 0.324, 0.521], [2.206, 2.948, 1.356], [9.978, 4.728, 9.519], [1.028, 6.926, 3.593], [4.557, 4.021, 0.503], [10.934, 4.518, 2.082], [0.53, 4.215, 7.383], [3.192, 2.136, 10.114], [4.857, 4.802, 5.988], [2.749, 3.008, 6.915], [2.596, 0.212, 5.607], [7.641, 5.712, 5.079], [7.333, 4.802, 9.64]], "Si": [[8.435, 2.174, 7.826], [3.793, 3.65, 10.095], [5.778, 2.279, 3.571], [9.285, 9.695, 4.468], [1.998, 1.868, 0.169], [6.217, 8.509, 8.018], [7.657, 1.913, 1.276], [10.04, 4.757, 7.806], [3.907, 10.3, 5.685], [7.393, 7.699, 10.855], [0.999, 6.156, 5.027], [1.406, 7.967, 0.536], [3.359, 8.736, 8.031], [1.191, 2.736, 6.81], [7.742, 9.8, 1.926], [2.137, 10.491, 1.88], [10.876, 1.388, 9.272], [0.656, 9.526, 8.98], [9.045, 5.472, 4.371], [4.936, 10.306, 2.904], [8.653, 5.264, 10.377], [9.476, 3.866, 2.061]]}}, "run_times": ["melt and quench on the learned potential PET-MAD-S 1.6 (with VASP's single points, to correct its pressure), 6 runs (100 to 103 atoms): 8,034 to 9,471 s each on 4 vCPUs (AMD EPYC).", "r²SCAN+rVV10 relaxation in VASP, 6 runs (100 to 103 atoms): 300 to 933 s each on 16 vCPUs (AMD EPYC, Intel Xeon).", "r²SCAN response to a field in VASP, 4 runs (100 to 103 atoms): 1,012 to 2,782 s each on 16 vCPUs (AMD EPYC, Intel Xeon).", "r²SCAN+rVV10 force constants in VASP, 4 runs (100 to 103 atoms): 417 to 957 s each on 16 vCPUs (AMD EPYC, Intel Xeon).", "r²SCAN+rVV10 elastic constants in VASP, 6 runs (100 to 103 atoms): 834 to 1,342 s each on 16 vCPUs (AMD EPYC).", "HSE06 levels in VASP, 4 runs (100 to 103 atoms): 124 to 189 s each on 16 vCPUs (AMD EPYC, Intel Xeon).", "r²SCAN optical spectrum in VASP, 4 runs (100 to 103 atoms): 359 to 600 s each on 16 vCPUs (AMD EPYC, Intel Xeon).", "r²SCAN response to a field in VASP (again, by damped steps, as the Born charges had missed their sum rule), 2 runs (100 atoms): 1,764 to 2,499 s each on 16 vCPUs (AMD EPYC)."]}